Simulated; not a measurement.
{"formula": "Cu3Sn4", "space_group": "C2/m", "property": "plasma frequency and Fermi velocity", "method": {"name": "r²SCAN", "program": "The DFT code and BoltzTraP2 26.3.1", "known_error": "In our tests on 28 metals, its plasma frequencies missed the measured ones by 13% in the median and were mostly too high, most of all in the magnets Fe and FeSn, at 1.7 and 2.6 times the measured."}, "notes": ["BoltzTraP2 interpolated the bands from 1132 irreducible k-points. The sums over the Fermi surface are at 300 K, without spin–orbit coupling. The plasma frequency is Drude's, unscreened. All electrons are taken to have one mean free path λ, which isn't calculated. Correlations that make electrons heavier are left out.", "The remaining notes are on the crystal's structure and ground state.", "r²SCAN puts grey tin, the reference for Sn, about 0.1 eV per atom too far below white tin, the metal (against the real difference in Mehl et al., arXiv:2010.07168). So a metal's formation energy can be about 0.1 eV too high for each Sn atom, as our fit to measured intermetallics also finds, with a wide scatter. That changes its energy above the hull only where elemental Sn is a competing phase."], "values": {"plasma_frequency_eV": 6.82, "rms_fermi_velocity_1e5_m_per_s": 10.3, "resistivity_times_mean_free_path_1e-16_ohm_m2": 11.5, "lowest_plasma_frequency_eV": 6.43, "highest_plasma_frequency_eV": 7.36, "resistivity_times_mean_free_path_along_best_axis_1e-16_ohm_m2": 9.92, "resistivity_times_mean_free_path_along_worst_axis_1e-16_ohm_m2": 12.7}, "structure": {"cell": {"a": 12.5, "b": 4.225, "c": 5.472, "beta": 107.55}, "sites": [["Cu", "2a", 0, 0, 0], ["Cu", "4i", 0.2135, 0, 0.3467], ["Sn", "4i", 0.1742, 0, 0.8187], ["Sn", "4i", 0.4345, 0, 0.6866]], "relaxed_in": "r²SCAN", "starting_structure": "a calculated one from the Alexandria database"}, "ground_state": {"method": "r²SCAN", "program": "dft", "energy_above_hull_meV_per_atom": 78, "magnetic_order": "none"}, "notes_on_the_results": {"notes": ["The plasma frequency is 7.36 eV at 3° from c, 6.62 along b and 6.43 at 3° from the normal to the bc plane, with a root mean square of 6.82. On their own k-mesh, these sums have 0.33 states per eV and atom at the Fermi level.", "The resistivity times λ is 9.92 × 10⁻¹⁶ Ω m² at 7° from c, 12.2 along b and 12.7 at 7° from the normal to the bc plane, with a harmonic mean of 11.5."]}, "run_times": {"this_property": ["r²SCAN single point with band energies, 5 runs (7 atoms, 360 k-points): from 10 s (bands at 164 k-points) to 21 s (bands at 320 k-points) on 16 vCPUs (AMD EPYC), summing to 76 s.", "BoltzTraP2, band interpolation and Boltzmann transport, 3 runs (7 atoms, 6 bands): from 16 s (164 irreducible k-points) to 21 s (1,132 irreducible k-points) on 4 vCPUs (AMD EPYC), summing to 55 s.", "Together these used 24 vCPU-minutes."]}}